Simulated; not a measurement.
{"formula": "ZnS", "space_group": "P6_3mc", "property": "point defect", "of": {"defect": "O on S's site", "site": ["S", "2a", 0, 0, 0.1251]}, "method": {"name": "r²SCAN supercell at one k-point, searched from several starting structures in PBEsol, corrected for its size, and set against HSE06's band edges", "program": "VASP 6.6.1, with our DFT code for the band edges and the permittivity, and pydefect 0.10.1 for the correction", "known_error": "This sort of defect wasn't checked systematically, but donors' levels deeper than 0.1 eV were 0.4 eV from measured ones on average, and anion vacancies' 0.6 eV; formation energies were 0.5 eV off for Schottky and Frenkel pairs, nearly all in halides, and a like calculation of neutral oxygen vacancies was 0.8 eV off."}, "notes": ["O₂ is taken as no richer than at 1000 K and 1 bar, and all else is at 0 K.", "An electron that might trap itself beside it wasn't sought. Only the nearest neighbours are listed, so longer bonds may be left out. An element's sites are numbered in the order in which the structure lists them. HSE06 often makes so wide a gap too narrow, by a few tenths of an eV or, in the widest, by over 2 eV, so levels may lie further from one edge or both than is given, and one just inside the true gap may be missed. The edges' error also passes into the formation energies of charged states, and of those with a shallow or localised carrier.", "The remaining notes are on the crystal's structure and ground state.", "The gap in r²SCAN is typically 20 to 30% too narrow, by our tests."], "caution": "Some of these results are doubtful; see the notes after them.", "values": {"host_band_gap_eV": 3.39, "stable_charges": [0], "transition_levels": [], "formation_energy_with_fermi_level_at_valence_band_top_eV": {"+2": 1.59, "0": 0.62, "-1": 4.22, "-2": 8.11}, "formation_energy_with_fermi_level_in_mid_gap_eV": 0.62, "growth_for_these_energies": {"favours_the_defect": "most", "chemical_potentials_from_elements_at_0_K_eV": {"O": -3.27, "S": -1.96}, "in_equilibrium_with": ["solid ZnO from the Materials Project"]}}, "structure": {"cell": {"a": 3.81, "c": 18.689}, "sites": [["Zn", "2a", 0, 0, 0], ["Zn", "2b", "1/3", "2/3", 0.1668], ["Zn", "2b", "1/3", "2/3", 0.8332], ["S", "2a", 0, 0, 0.1251], ["S", "2b", "1/3", "2/3", 0.2916], ["S", "2b", "1/3", "2/3", 0.9581]], "relaxed_in": "r²SCAN", "starting_structure": "a calculated one from the Materials Project"}, "ground_state": {"method": "r²SCAN", "program": "our DFT code", "energy_above_hull_meV_per_atom": 0, "magnetic_order": "none"}, "notes_on_the_results": {"notes": ["Charges from +2 to −2 were calculated, in a supercell of 84 atoms whose images lie 10.1 Å apart. There, at one mean-value k-point, away from Γ, VASP relaxed 65 defect structures with PBEsol, and then, with r²SCAN, the best at each charge that the defect held. A relaxation stops, often at its first step in the second functional, once it is predicted to gain under 4 meV more in the first or 8 meV in the second, and that gain is counted. One that runs out of steps may have up to 50 meV left. The size correction (after Kumagai and Oba) uses a static permittivity of 8.4 to 8.6 by axis. Each of three sites of S had its own search through the charges. The numbers here are for the site S1, on which the defect costs least in r²SCAN, to within 0.1 eV, in mid-gap.", "Aligned by the mean electrostatic potential, HSE06's valence-band top lies 0.46 eV below r²SCAN's, and its conduction-band bottom 0.19 eV above r²SCAN's, whose gap is 2.74 eV with the supercell's settings. Unless it is said below, a deep level stays put while those edges move, so its depth changes by that edge's shift.", "With r²SCAN, VASP also ran the states that are stable or nearly so in a larger supercell, of 192 atoms whose images lie 15.2 Å apart, but at a charge of −1, a carrier that was held in the first cell didn't stay localised there. So they all keep the first cell's energies, of which that state's is less sure than usual.", "The defect is neutral at every Fermi level, with no level in the gap. No positive state was found to be stable in the gap (though the crossing (+2/0) lies only 0.48 eV inside the valence band). No negative state was found to be stable in the gap (though the crossing (0/−1) lies only 0.20 eV inside the conduction band).", "At a charge of 0, it has 4 Zn at 2.06 Å, where S had 4 Zn at 2.33 Å.", "At a charge of −2 it or the atoms near it can rearrange, but the best such structure that was found misses being stable by 0.70 eV where it comes nearest: it has 4 Zn at 1.90 to 2.27 Å, where S had 4 Zn at 2.33 Å, and lies 0.6 Å off the site, and 2 Zn atoms have moved 0.7 Å towards the defect's site.", "The levels on the other sites are only for information, and are from r²SCAN's energies, counted from HSE06's valence-band top. On S2 it costs 0.01 eV more in mid-gap, and has no level in the gap. On S3 it costs 0.01 eV more in mid-gap, and has no level in the gap.", "Another form of this crystal is 1 meV per atom lower, so this one may be unstable to a distortion that this supercell can't hold."]}, "run_times": {"this_property": ["Our DFT code, r²SCAN single point (12 atoms, 72 k-points): 22 s on 4 vCPUs (Intel Xeon).", "Our DFT code, HSE06 single point (12 atoms, 72 k-points): 31 s on 16 vCPUs (AMD EPYC).", "Our DFT code, r²SCAN single point with band energies (12 atoms, 128 k-points, bands at 4 k-points): 31 s on 4 vCPUs (Intel Xeon).", "Our DFT code, r²SCAN DFPT Γ-point phonons, permittivity and Born charges with their ground state (12 atoms, 98 k-points, further k-points of its own for the field's response): 44 s on 16 vCPUs (AMD EPYC).", "pydefect, finite-size charge corrections, 63 runs: 2 to 4 s each on 4 vCPUs, summing to 2.5 min.", "Its runs, timed or not, include those on the perfect crystal, and any on an element, but not those behind its hull of competing phases."]}}